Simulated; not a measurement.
{"title": "Electromigration barriers: the Ti adatom on reconstructed TiSi2(011)", "crystal": {"formula": "TiSi2", "structure": "C54", "space group": "Fddd (70)", "r²SCAN conventional cell's edges in Å, and its angles": [4.779, 8.228, 8.522, 90.0, 90.0, 90.0]}, "face": "A bare cut that is reconstructed in two of its own cells, with periods of 7.6 and 7.6 Å, at 51° and 51° to [-100]. That is the lowest such form that was found, 0.11 J/m² under the lowest in one cell in r²SCAN, without spin. The learned potentials PET-MAD and PET-OMat, and our earlier runs of defects on this face, proposed such forms, and DFT relaxed the likely ones. A wider reconstruction, or another cut or composition, may be lower still. It has Si outermost. Among ideal cuts another was lower. This one is richer in Si, so their order can reverse in a bulk that is short of Si. Those cuts are all between whole layers. A face with only part of its top layer wasn't among them, and can be lower.", "method": "Plane-wave PAW DFT, in a periodic slab of 160 atoms, 9.8 Å thick, with its lowest layers held, about 15 Å of vacuum and a dipole correction, at the perfect crystal's lattice at 0 K, with no spin–orbit coupling or zero-point energy. The learned potential PET-MAD proposed the starting structures, and gives none of the values. Structures and vibrations are r²SCAN's, without spin, with 0.25 eV of Gaussian smearing and k-points about 0.21 Å⁻¹ apart. Energies are single points on an interpolated mesh that is twice as fine, extrapolated from 0.15 eV of smearing to none, each with a search for lower electronic and magnetic states at 0.33 Å⁻¹. PBEsol and RPBE take those structures, scaled to their own volumes of the crystal. The smooth cutoff's middle is 360 eV in r²SCAN and 360 eV in the others. In our usual cell, of 120 sites, the defect came too near its own image, so the whole search was repeated in this wider one. The runs below include every cell's, and our tests of size began from the usual cells. The chemical potentials come from a bulk cell of 96 sites. The vibrations of the saddle of hop 7 and the saddle of hop 9 were run separately, in 36 minutes on an H100, and aren't among its listed runs.", "lab_check": "This method missed its lab check. The main method differed from 11 measured barriers of a metal's own adatom, on faces of Al, Cu, Ir, Rh and W, by 22% on average (9 too high), and gave no value for 1 more. Our limit for passing is 20%. Vacancies, formation energies and compounds' faces are unchecked.", "our_tests": "In r²SCAN, on pure metals, larger slabs moved 47 defects' easiest barriers on average by 5% of their mean size (0.29 eV at most, and 8 by over 10%), their formation energies by 10% (0.22 eV, and 22), and 39 activation energies by 4% (0.28 eV, and 7). Denser k-points moved barriers and activation energies by under 1% on average, and δD's prefactor by up to twofold. Compounds' faces weren't tested so. A search can miss a lower form or route. ", "about": "As this defect travels it carries 1 Ti atom with it. A migration barrier is the highest saddle of the lowest route found on which the defect advances without end, over the lowest form that has the same atoms, which needn't lie on that route. How much it carries depends on its number too, so the activation energy adds its formation energy, with atoms taken from or given to the bulk. That is an effective energy at 300 °C, with the chemical potentials that the bulk's single defects set at the exact composition. δD is its number per area in equilibrium, with its vibrations' entropy, times its diffusion coefficient and an atom's volume, on a terrace with no steps or thermal expansion. Neither δD nor the activation energy is given where it forms for under 0.15 eV in this slab, since a face with so cheap a defect wouldn't stay in this form. Rates are from classical harmonic transition-state theory, with the forms in equilibrium with each other, and are poor for barriers under about 0.15 eV. All methods use r²SCAN's vibrations of all the free atoms, in which any mode under 1.0 THz counts as that, but for a saddle's unstable one. Diffusion is that of a walk on the listed hops. A hop with no prefactor of its own takes that of r²SCAN's limiting one, and a form with no vibrations of its own takes the entropy of r²SCAN's lowest. The walk's count of parallel paths can be threefold off. The temperatures stand for a working chip, an accelerated test and the hottest step in making its wiring, at zero pressure. The current's force isn't calculated here. Lengths are in Å, volumes in Å³, charges in e and moments in μB. Bader charges are rough, and are left out where the program found their basins unstable. In r²SCAN the Ti adatom on (011) rests at 0 K as Ti on Si's site and Si adatom, which is 0.64 eV lower, and its barrier counts from there.", "search": {"about": "The potential tried the extra atom's hops, alone and in exchange with a neighbour. The defect could have at most two further misplaced atoms or empty sites, within about 5 Å, and no deeper than 1.6 Å, not counting any rise of the reconstruction. That width left out its displaced neighbours. It sought no saddle over 7 eV. r²SCAN screened the likely hops by single points, and refined the lowest routes by climbing-image elastic bands.", "on the potential": {"forms": 58, "elastic bands": 696}, "in r²SCAN": {"single points": 59, "relaxations": 13, "elastic bands": 12}}, "effective formation energy of its lowest form, eV": {"r²SCAN": 0.44, "PBEsol": 0.58, "RPBE": 0.5, "spread": "0.14 eV, or 27% of their mean size"}, "supercell": [[9.5573, -11.8455, 0.0], [9.5573, 11.8455, 0.0], [0.0, 0.0, 24.0]], "top layers of the clean face, in r²SCAN": {"Si": {"mean Bader charge": -0.25}}, "forms, with energies over each method's lowest": [{"form": 1, "energy, eV": {"r²SCAN": 0.0, "PBEsol": 0.0, "RPBE": 0.0}, "in r²SCAN": {"parts": [{"part": "Ti on Si's site", "site's depth under the top": 1.6, "neighbours": {"Si": "1 at 2.56, 1 at 2.59, 1 at 2.65, 1 at 2.73, 1 at 2.83, 1 at 2.89", "Ti": "1 at 2.82, 1 at 3.19"}, "Bader charge": 1.22}, {"part": "Si adatom", "height over the top": -0.32, "straight beneath": "Ti, 5.5 down", "neighbours": {"Si": "1 at 2.33, 1 at 2.51, 1 at 2.58", "Ti": "1 at 2.75, 1 at 2.89"}, "Bader charge": -0.21}], "the parts' distances from each other, from an antisite's lattice site": [2.72], "structure": {"elements, in order": "Si48Ti16Si64Ti33", "positions": [[9.5573, -11.125, 6.5], [4.7786, 0.7205, 6.5], [10.752, -8.1636, 6.5], [5.9733, 3.6819, 6.5], [10.752, -10.0207, 8.4235], [5.9733, 1.8248, 8.4235], [9.5573, -7.0593, 8.4235], [4.7786, 4.7862, 8.4235], [11.9466, -8.0596, 9.4596], [7.1679, 3.7859, 9.4596], [3.584, 0.8245, 9.4596], [8.3626, 0.8245, 9.4596], [14.3359, -5.2023, 6.5], [9.5572, 6.6433, 6.5], [15.5306, -2.2409, 6.5], [10.7519, 9.6047, 6.5], [15.5306, -4.098, 8.4235], [10.7519, 7.7476, 8.4235], [14.3359, -1.1366, 8.4235], [9.5572, 10.709, 8.4235], [16.7252, -2.1369, 9.4596], [2.3893, -2.1369, 9.4596], [8.3626, 6.7473, 9.4596], [13.1412, 6.7473, 9.4596], [4.7786, -5.2023, 6.5], [9.5572, -5.2023, 6.5], [5.9733, -2.2409, 6.5], [10.7519, -2.2409, 6.5], [5.9733, -4.098, 8.4235], [10.7519, -4.098, 8.4235], [4.7786, -1.1366, 8.4235], [9.5572, -1.1366, 8.4235], [7.1679, -2.1369, 9.4596], [11.9465, -2.1369, 9.4596], [8.3626, -5.0983, 9.4596], [13.1412, -5.0983, 9.4596], [9.5573, 0.7205, 6.5], [14.3359, 0.7205, 6.5], [10.752, 3.6819, 6.5], [15.5306, 3.6819, 6.5], [10.752, 1.8248, 8.4235], [15.5306, 1.8248, 8.4235], [9.5573, 4.7862, 8.4235], [14.3359, 4.7862, 8.4235], [11.9466, 3.7859, 9.4596], [7.1679, -8.0596, 9.4596], [13.1413, 0.8245, 9.4596], [17.9199, 0.8245, 9.4596], [3.584, 2.7533, 7.4618], [8.3626, 2.7533, 7.4618], [11.9466, -6.1308, 7.4618], [7.1679, 5.7147, 7.4618], [8.3626, 8.6761, 7.4618], [3.584, -3.1695, 7.4618], [16.7252, -0.2081, 7.4618], [2.3893, -0.2081, 7.4618], [8.3626, -3.1695, 7.4618], [13.1412, -3.1695, 7.4618], [7.1679, -0.2081, 7.4618], [11.9465, -0.2081, 7.4618], [13.1413, 2.7533, 7.4618], [8.3626, -9.0922, 7.4618], [11.9466, 5.7147, 7.4618], [7.1679, -6.1308, 7.4618], [13.1062, -6.9868, 11.4497], [8.3701, 4.8496, 11.4435], [2.3793, 1.9787, 11.384], [7.1854, 1.9248, 11.4201], [9.5219, -10.9022, 12.4292], [4.7417, 0.8459, 12.4634], [10.7273, -7.9176, 12.3561], [5.941, 3.8592, 12.4294], [10.7088, -10.0195, 14.3727], [6.1194, 2.0588, 14.2256], [10.6619, -7.6882, 14.7478], [4.7868, 4.993, 14.3882], [8.9274, -8.4625, 16.2352], [6.9499, 4.0764, 15.3371], [8.6078, 1.1921, 15.3818], [17.8916, -1.0424, 11.4414], [3.6088, -1.0728, 11.3583], [7.1549, 7.8461, 11.4498], [11.9671, 7.8469, 11.4528], [14.3202, -5.0253, 12.4282], [9.5016, 6.8451, 12.3521], [15.5312, -1.9933, 12.3608], [10.7571, 9.8045, 12.3798], [15.4491, -4.0799, 14.3419], [10.8088, 8.3533, 14.3917], [15.441, -1.76, 14.7648], [9.6485, 11.0079, 14.3092], [13.7405, -2.5989, 16.264], [2.2993, -1.4201, 15.2364], [9.4174, 6.5331, 14.6934], [3.839, -4.5739, 15.4752], [8.3845, -1.0412, 11.3891], [13.1688, -1.0876, 11.4197], [7.1594, -3.9804, 11.4122], [11.9583, -4.0064, 11.4265], [4.755, -4.9711, 12.4647], [9.4875, -4.9966, 12.3306], [6.0015, -1.9788, 12.3018], [10.7775, -2.0464, 12.3844], [5.8762, -4.0767, 14.4306], [10.7464, -3.5607, 14.3748], [6.059, -1.785, 14.7241], [9.6927, -0.8247, 14.3034], [4.2138, -2.3406, 16.2302], [11.8537, -1.6595, 15.2923], [9.3766, -5.3742, 14.6612], [13.419, -4.7616, 15.389], [13.1233, 4.8929, 11.4661], [8.3682, -6.9946, 11.4226], [11.9314, 1.9545, 11.415], [16.7267, 1.9272, 11.4273], [9.5671, 0.9279, 12.3991], [14.2725, 0.9268, 12.3342], [10.7534, 3.9617, 12.3503], [15.5162, 3.8879, 12.3992], [10.6564, 1.8466, 14.3419], [15.5223, 2.3431, 14.3674], [10.5628, 4.1958, 14.7237], [14.4031, 5.0686, 14.272], [8.9341, 3.3294, 16.2932], [7.0114, -7.5754, 15.2909], [14.1587, 0.529, 14.6685], [8.6692, -10.6324, 15.3776], [4.8045, 2.9297, 15.9407], [10.7614, -6.0189, 10.4261], [5.9681, 5.8086, 10.4414], [9.5452, -8.9925, 10.4044], [4.7656, 2.8367, 10.4441], [3.5068, 2.9272, 13.5106], [8.4108, 2.9824, 13.3993], [2.3488, 0.0348, 13.1804], [7.2556, -0.0078, 13.4427], [15.5456, -0.0973, 10.4254], [1.1829, -0.0984, 10.4355], [14.3367, -3.0898, 10.4194], [9.5388, 8.7626, 10.4528], [8.3109, 8.8827, 13.5103], [3.6318, -2.842, 13.4429], [7.1541, 5.8735, 13.4], [11.9725, 6.0088, 13.58], [5.9868, -0.0847, 10.4235], [10.7611, -0.0988, 10.417], [4.7771, -3.0771, 10.4126], [9.5511, -3.0794, 10.4332], [8.3153, -2.9391, 13.4628], [13.1605, -2.9698, 13.438], [7.1454, -5.8966, 13.331], [11.9052, -5.8493, 13.4836], [10.7669, 5.834, 10.4288], [5.9589, -6.015, 10.439], [9.5583, 2.8611, 10.4074], [14.3131, 2.8546, 10.4355], [13.0648, 2.9598, 13.4999], [8.3569, -8.8476, 13.4295], [11.9572, 0.0078, 13.3167], [16.7106, 0.0692, 13.5171], [4.4852, 0.2067, 15.0181]]}}}, {"form": 2, "energy, eV": {"r²SCAN": 0.18, "PBEsol": 0.15, "RPBE": 0.15}, "in r²SCAN": {"parts": [{"part": "Ti on Si's site", "site's depth under the top": 1.6}, {"part": "Si adatom", "height over the top": -0.84, "straight beneath": "Si, 4.0 down", "neighbours": {"Si": "1 at 2.33, 1 at 2.58", "Ti": "1 at 2.54, 1 at 2.60, 1 at 2.72"}}], "the parts' distances from each other, from an antisite's lattice site": [2.58], "other atoms far off any site, with that distance": [["Si", 0.98], ["Si", 0.91]]}}, {"form": 3, "energy, eV": {"r²SCAN": 0.64, "PBEsol": 0.83, "RPBE": 0.68}, "in r²SCAN": {"parts": [{"part": "Ti adatom", "height over the top": -0.05, "straight beneath": "no atom", "neighbours": {"Si": "1 at 2.47, 1 at 2.52, 1 at 2.57, 1 at 2.68, 1 at 2.71, 1 at 2.84", "Ti": "1 at 2.81"}}], "dumbbell": "Ti and Si share Si's site, 2.57 Å apart. Ti and Si share Si's site, 2.71 Å apart.", "other atoms far off any site, with that distance": [["Si", 1.67], ["Si", 1.39], ["Si", 1.36], ["Si", 1.2], ["Si", 0.95]]}}, {"form": 4, "energy, eV": {"r²SCAN": 1.01, "PBEsol": 1.0, "RPBE": 0.98}, "in r²SCAN": {"parts": [{"part": "Ti adatom", "height over the top": -0.4, "straight beneath": "no atom", "neighbours": {"Si": "1 at 2.41, 1 at 2.44, 2 at 2.74, 1 at 2.76", "Ti": "1 at 2.65"}, "moment": 0.64}]}}, {"form": 5, "energy, eV": {"r²SCAN": 1.07, "PBEsol": 1.17, "RPBE": 1.03}, "in r²SCAN": {"parts": [{"part": "Ti on Si's site", "site's depth under the top": 0.9}, {"part": "Si adatom", "height over the top": -0.59, "straight beneath": "no atom", "neighbours": {"Si": "1 at 2.31, 1 at 2.39", "Ti": "1 at 2.59, 1 at 2.77, 1 at 2.79"}}], "the parts' distances from each other, from an antisite's lattice site": [2.73]}}, {"form": 6, "energy, eV": {"r²SCAN": 1.1, "PBEsol": 1.12, "RPBE": 1.05}, "in r²SCAN": {"parts": [{"part": "Ti on Si's site", "site's depth under the top": 0.9}, {"part": "Si adatom", "height over the top": -0.51, "straight beneath": "no atom", "neighbours": {"Si": "1 at 2.30, 1 at 2.40", "Ti": "1 at 2.60, 1 at 2.77, 1 at 2.86"}}], "the parts' distances from each other, from an antisite's lattice site": [2.64]}}, {"form": 7, "energy, eV": {"r²SCAN": 1.17, "PBEsol": 1.12, "RPBE": 1.1}, "in r²SCAN": {"parts": [{"part": "Ti adatom", "height over the top": -0.1, "straight beneath": "no atom", "neighbours": {"Si": "1 at 2.38, 1 at 2.41, 1 at 2.48, 1 at 2.62, 1 at 2.77"}}]}}, {"form": 8, "energy, eV": {"r²SCAN": 1.28, "PBEsol": 1.22, "RPBE": 1.19}, "in r²SCAN": {"parts": [{"part": "Ti adatom", "height over the top": -0.11, "straight beneath": "Ti, 5.7 down", "neighbours": {"Si": "1 at 2.44, 1 at 2.46, 1 at 2.59, 1 at 2.65, 1 at 2.98", "Ti": "1 at 2.87"}, "moment": 0.76}]}}, {"form": 9, "energy, eV": {"r²SCAN": 1.45, "PBEsol": 1.47, "RPBE": 1.38}, "in r²SCAN": {"parts": [{"part": "Ti adatom", "height over the top": -0.42, "straight beneath": "no atom", "neighbours": {"Si": "1 at 2.40, 1 at 2.49, 1 at 2.54", "Ti": "1 at 2.86, 1 at 2.90"}, "moment": 0.98}]}}, {"form": 10, "energy, eV": {"r²SCAN": 1.51, "PBEsol": 1.64, "RPBE": 1.39}, "in r²SCAN": {"parts": [{"part": "Si vacancy", "site's depth under the top": 1.6}, {"part": "Si adatom", "height over the top": -0.27, "straight beneath": "Ti, 5.5 down", "neighbours": {"Si": "1 at 2.36, 1 at 2.45, 1 at 2.47", "Ti": "1 at 2.77"}}, {"part": "Ti adatom", "height over the top": -0.11, "straight beneath": "Ti, 5.7 down", "neighbours": {"Si": "1 at 2.45, 2 at 2.49, 1 at 2.51", "Ti": "1 at 3.00"}, "moment": 0.72}], "the parts' distances from each other": [2.99, 3.65, 4.6]}}, {"form": 11, "energy, eV": {"r²SCAN": 1.57, "PBEsol": 1.54, "RPBE": 1.54}, "in r²SCAN": {"parts": [{"part": "Ti adatom", "height over the top": -0.67, "straight beneath": "Ti, 2.4 down", "neighbours": {"Ti": "1 at 2.41", "Si": "1 at 2.65, 1 at 2.71, 1 at 2.81, 1 at 2.86, 1 at 2.92"}, "moment": 1.21}]}}], "hops, with energies likewise": [{"hop": 1, "from form": 1, "to form": 2, "moves": ["Si goes 2.7 Å"], "saddle, eV": {"r²SCAN": 0.78, "PBEsol": 0.69, "RPBE": 0.72}}, {"hop": 2, "from form": 6, "to form": 5, "moves": ["Ti goes 1.02 Å"], "saddle, eV": {"r²SCAN": 1.2, "PBEsol": 1.23, "RPBE": 1.12}}, {"hop": 3, "from form": 8, "to form": 7, "moves": ["Ti goes 1.94 Å"], "saddle, eV": {"r²SCAN": 1.54, "PBEsol": 1.49, "RPBE": 1.44}}, {"hop": 4, "from form": 4, "to form": 5, "moves": ["Si goes 2.77 Å, from Si's site to off the sites", "Ti goes 2.63 Å, from off the sites to Si's site"], "saddle, eV": {"r²SCAN": 1.68, "PBEsol": 1.7, "RPBE": 1.59}}, {"hop": 5, "from form": 10, "to form": 1, "moves": ["Ti goes 3.4 Å, from off the sites to Si's site"], "saddle, eV": {"r²SCAN": 1.68, "PBEsol": 1.8, "RPBE": 1.66}}, {"hop": 6, "from form": 7, "to form": 6, "moves": ["Si goes 2.46 Å, from Si's site to off the sites", "Ti goes 1.63 Å, from off the sites to Si's site"], "saddle, eV": {"r²SCAN": 1.79, "PBEsol": 1.7, "RPBE": 1.68}}, {"hop": 7, "from form": 2, "to form": 8, "moves": ["Si goes 2.34 Å, from off the sites to Si's site", "Ti goes 2.14 Å, from Si's site to off the sites", "Si goes 0.95 Å, from off the sites to Si's site"], "saddle, eV": {"r²SCAN": 1.89, "PBEsol": 1.88, "RPBE": 1.77}, "r²SCAN Vineyard prefactor from form 1, THz": 130.0}, {"hop": 8, "from form": 4, "to form": 9, "moves": ["Ti goes 4.01 Å"], "saddle, eV": {"r²SCAN": 1.88, "PBEsol": 1.96, "RPBE": 1.8}, "r²SCAN Vineyard prefactor from form 1, THz": 38.0}, {"hop": 9, "from form": 9, "to form": 11, "moves": ["Ti goes 1.92 Å"], "saddle, eV": {"r²SCAN": 1.75, "PBEsol": 1.77, "RPBE": 1.72}, "r²SCAN Vineyard prefactor from form 1, THz": 49.0}, {"hop": 10, "from form": 11, "to form": 4, "moves": ["Ti goes 2.69 Å"], "saddle, eV": {"r²SCAN": 1.85, "PBEsol": 1.74, "RPBE": 1.76}, "r²SCAN Vineyard prefactor from form 1, THz": 190.0}, {"hop": 11, "from form": 4, "to form": 10, "moves": ["Si goes 2.85 Å, from Si's site to off the sites"], "saddle, eV": {"r²SCAN": 1.97, "PBEsol": 2.05, "RPBE": 1.89}, "r²SCAN Vineyard prefactor from form 1, THz": 43.0}], "directions": {"along [-100]": {"note": "In r²SCAN the lowest routes run no nearer than 51° to this direction, and count by their component. To go straight that way takes a higher hop.", "the hops in one period of r²SCAN's route, each in some orientation and sense": [8, 9, 10], "limiting hop": {"r²SCAN": 8, "PBEsol": 8, "RPBE": 8}, "migration barrier, eV": {"r²SCAN": 1.88, "PBEsol": 1.96, "RPBE": 1.8, "spread": "0.15 eV, or 8% of their mean size"}, "form 1 isn't on this route, whose barrier from its own lowest form is, in eV": {"r²SCAN": 0.87, "PBEsol": 0.96, "RPBE": 0.82}, "each method's limiting saddle over the plain Ti adatom on (011), eV": {"r²SCAN": 1.24, "PBEsol": 1.13, "RPBE": 1.13}, "activation energy, with its formation, eV": {"r²SCAN": 2.32, "PBEsol": 2.54, "RPBE": 2.3, "spread": "0.23 eV, or 10% of their mean size"}, "rates": {"r²SCAN unstable mode, i THz": 1.8, "r²SCAN Vineyard prefactor from form 1, in the fixed cell, THz": 38.0, "log10 of the passages over one such saddle each way, per second, over the number of defects in the lowest form": {"100 °C": {"r²SCAN": -11.8, "PBEsol": -12.9, "RPBE": -10.8, "spread": 2.1}, "300 °C": {"r²SCAN": -2.9, "PBEsol": -3.6, "RPBE": -2.3, "spread": 1.3}, "400 °C": {"r²SCAN": -0.5, "PBEsol": -1.1, "RPBE": 0.1, "spread": 1.2}}}, "log10 of the defect's own diffusion coefficient at 300 °C, in cm²/s": {"r²SCAN": -17.4, "PBEsol": -18.1, "RPBE": -16.7}, "log10 of δD, in cm³/s": {"100 °C": {"r²SCAN": -41.3, "PBEsol": -43.8, "RPBE": -40.9, "spread": 2.9}, "300 °C": {"r²SCAN": -30.2, "PBEsol": -31.8, "RPBE": -29.9, "spread": 1.9}, "400 °C": {"r²SCAN": -27.1, "PBEsol": -28.4, "RPBE": -26.8, "spread": 1.6}}, "limiting saddle, in r²SCAN": {"moving atoms": [{"element": "Ti", "off the straight line": 0.59, "neighbours": {"Si": "1 at 2.29, 1 at 2.52, 1 at 2.60, 1 at 2.99"}, "Bader charge": 1.12, "moment": 0.98}], "structure": {"elements, in order": "Si48Ti16Si64Ti33", "positions": [[9.5573, -11.125, 6.5], [4.7786, 0.7205, 6.5], [10.752, -8.1636, 6.5], [5.9733, 3.6819, 6.5], [10.752, -10.0207, 8.4235], [5.9733, 1.8248, 8.4235], [9.5573, -7.0593, 8.4235], [4.7786, 4.7862, 8.4235], [11.9466, -8.0596, 9.4596], [7.1679, 3.7859, 9.4596], [3.584, 0.8245, 9.4596], [8.3626, 0.8245, 9.4596], [14.3359, -5.2023, 6.5], [9.5572, 6.6433, 6.5], [15.5306, -2.2409, 6.5], [10.7519, 9.6047, 6.5], [15.5306, -4.098, 8.4235], [10.7519, 7.7476, 8.4235], [14.3359, -1.1366, 8.4235], [9.5572, 10.709, 8.4235], [16.7252, -2.1369, 9.4596], [2.3893, -2.1369, 9.4596], [8.3626, 6.7473, 9.4596], [13.1412, 6.7473, 9.4596], [4.7786, -5.2023, 6.5], [9.5572, -5.2023, 6.5], [5.9733, -2.2409, 6.5], [10.7519, -2.2409, 6.5], [5.9733, -4.098, 8.4235], [10.7519, -4.098, 8.4235], [4.7786, -1.1366, 8.4235], [9.5572, -1.1366, 8.4235], [7.1679, -2.1369, 9.4596], [11.9465, -2.1369, 9.4596], [8.3626, -5.0983, 9.4596], [13.1412, -5.0983, 9.4596], [9.5573, 0.7205, 6.5], [14.3359, 0.7205, 6.5], [10.752, 3.6819, 6.5], [15.5306, 3.6819, 6.5], [10.752, 1.8248, 8.4235], [15.5306, 1.8248, 8.4235], [9.5573, 4.7862, 8.4235], [14.3359, 4.7862, 8.4235], [11.9466, 3.7859, 9.4596], [7.1679, -8.0596, 9.4596], [13.1413, 0.8245, 9.4596], [17.9199, 0.8245, 9.4596], [3.584, 2.7533, 7.4618], [8.3626, 2.7533, 7.4618], [11.9466, -6.1308, 7.4618], [7.1679, 5.7147, 7.4618], [8.3626, 8.6761, 7.4618], [3.584, -3.1695, 7.4618], [16.7252, -0.2081, 7.4618], [2.3893, -0.2081, 7.4618], [8.3626, -3.1695, 7.4618], [13.1412, -3.1695, 7.4618], [7.1679, -0.2081, 7.4618], [11.9465, -0.2081, 7.4618], [13.1413, 2.7533, 7.4618], [8.3626, -9.0922, 7.4618], [11.9466, 5.7147, 7.4618], [7.1679, -6.1308, 7.4618], [13.1135, -6.9704, 11.4532], [8.3804, 4.8424, 11.4186], [2.3872, 1.9488, 11.4294], [7.1753, 1.9254, 11.4349], [9.5689, -10.768, 12.3382], [4.7099, 0.9227, 12.3517], [10.7345, -7.9054, 12.3616], [5.9755, 3.8821, 12.4036], [10.65, -10.0276, 14.4036], [5.9807, 2.3424, 14.3796], [10.6408, -7.6856, 14.7659], [4.8836, 5.0913, 14.3309], [8.9364, -8.4246, 16.2828], [7.0454, 4.2678, 15.2919], [4.61, 0.5277, 14.6835], [8.6375, 1.2121, 15.4056], [17.8935, -1.0486, 11.402], [3.6037, -1.0728, 11.4283], [7.149, 7.8664, 11.403], [12.0047, 7.791, 11.4195], [14.3099, -5.0093, 12.4196], [9.4926, 6.8523, 12.3091], [15.5493, -1.9839, 12.3868], [10.8665, 9.7073, 12.3083], [15.4198, -4.0707, 14.3289], [10.6795, 8.4122, 14.4872], [15.6061, -1.76, 14.8569], [9.5351, 11.0071, 13.7214], [13.7762, -2.5486, 16.244], [2.3219, -1.61, 15.4818], [9.4031, 6.4744, 14.6349], [3.8271, -4.7585, 15.4525], [8.3428, -1.043, 11.4475], [13.1633, -1.0709, 11.4183], [7.1471, -3.9675, 11.4244], [11.9557, -4.0027, 11.4348], [4.7658, -4.9866, 12.42], [9.4874, -4.9948, 12.3332], [5.9561, -1.9777, 12.354], [10.7624, -2.0457, 12.4], [5.8505, -4.081, 14.355], [10.7589, -3.5561, 14.3929], [5.9165, -1.7534, 14.7524], [9.6713, -0.8308, 14.3193], [4.2754, -2.6198, 16.2736], [11.8592, -1.6413, 15.3056], [9.3742, -5.3611, 14.6649], [13.4126, -4.7173, 15.4202], [13.114, 4.8825, 11.4639], [8.3745, -7.0049, 11.4332], [11.9294, 1.9545, 11.4237], [16.7247, 1.9529, 11.4279], [9.5452, 0.9234, 12.424], [14.2684, 0.9349, 12.3381], [10.745, 3.9485, 12.3539], [15.5313, 3.8871, 12.4166], [10.6653, 1.8456, 14.3509], [15.5017, 2.37, 14.4083], [10.659, 4.1755, 14.7585], [14.4458, 5.1003, 14.3506], [8.9519, 3.3747, 16.2564], [7.0441, -7.5351, 15.3071], [14.163, 0.517, 14.6596], [8.6583, -10.6643, 15.5814], [10.7645, -6.02, 10.4286], [5.9645, 5.8192, 10.4284], [9.5516, -8.9854, 10.3983], [4.7633, 2.8499, 10.4487], [3.5152, 2.9652, 13.5118], [8.3845, 2.9849, 13.4351], [2.3632, -0.0256, 13.3515], [7.1731, 0.0721, 13.5184], [15.5552, -0.0994, 10.4451], [1.1926, -0.0905, 10.4114], [14.333, -3.0695, 10.4183], [9.5426, 8.768, 10.4113], [8.2637, 8.836, 13.4914], [3.5803, -2.9432, 13.472], [7.1634, 5.9381, 13.3153], [11.917, 6.0241, 13.5371], [5.9862, -0.0937, 10.4292], [10.749, -0.0975, 10.4297], [4.7737, -3.0711, 10.4059], [9.5414, -3.0724, 10.4451], [8.2923, -2.9539, 13.5078], [13.1576, -2.942, 13.4379], [7.1607, -5.8996, 13.3174], [11.9364, -5.8568, 13.5337], [10.7653, 5.8194, 10.4195], [5.9669, -6.023, 10.4347], [9.5537, 2.8488, 10.4096], [14.3192, 2.862, 10.4448], [13.069, 2.9764, 13.5068], [8.3533, -8.8954, 13.5031], [11.9488, 0.0095, 13.3177], [16.6879, 0.1137, 13.4861], [-0.1993, -1.21, 15.979]]}}}, "across [-100]": {"note": "In r²SCAN the lowest routes run no nearer than 39° to this direction, and count by their component. To go straight that way takes a higher hop.", "the hops in one period of r²SCAN's route, each in some orientation and sense": [8, 9, 10], "limiting hop": {"r²SCAN": 8, "PBEsol": 8, "RPBE": 8}, "energies and rates": "the same as along [-100]", "log10 of the defect's own diffusion coefficient at 300 °C, in cm²/s": {"r²SCAN": -17.5, "PBEsol": -18.1, "RPBE": -16.8}, "log10 of δD, in cm³/s": {"100 °C": {"r²SCAN": -41.2, "PBEsol": -43.7, "RPBE": -40.8, "spread": 2.9}, "300 °C": {"r²SCAN": -30.3, "PBEsol": -31.8, "RPBE": -30.0, "spread": 1.8}, "400 °C": {"r²SCAN": -27.3, "PBEsol": -28.5, "RPBE": -27.0, "spread": 1.5}}}}, "in a cell of 120 sites, which isn't used": {"effective formation energy, eV": {"r²SCAN": 0.47, "PBEsol": 0.61, "RPBE": 0.53}, "migration barrier, eV": {"along [-100]": {"r²SCAN": 1.83, "PBEsol": 1.74, "RPBE": 1.75}, "across [-100]": {"r²SCAN": 1.85, "PBEsol": 1.74, "RPBE": 1.75}}}, "for reference, copper's adatom on (111), calculated alike": {"migration barrier, eV": {"r²SCAN": 0.05, "PBEsol": 0.05, "RPBE": 0.05}, "activation energy, with its formation, eV": {"r²SCAN": 0.94, "PBEsol": 0.99, "RPBE": 0.75}}, "doubts": ["Some of these results are doubtful; see the notes after them."], "notes_on_the_results": {"doubts": ["The potential's search left paths untried or unsettled that might be lower.", "On the potential it also had a lower form that was too wide, deep or tangled to be followed.", "The search found other magnetic states, lower by up to 0.20 eV in r²SCAN, 0.07 eV in PBEsol and 0.09 eV in RPBE. Their energies are used, but their structures weren't relaxed again. r²SCAN tends to overstate metals' magnetism.", "In r²SCAN the Si adatom on (011) forms for under 0.15 eV, so in equilibrium this face wouldn't stay in this form."]}, "run_times": ["r²SCAN relaxation of the crystal, and its stresses in each functional, in the DFT code (6 atoms): 114 s on 16 vCPUs (AMD EPYC).", "r²SCAN relaxation of the clean face in the DFT code (40 atoms): 15 s on 16 vCPUs (AMD EPYC).", "r²SCAN relaxation, 39 runs (120 to 161 atoms): 9 to 18 s each on one H100.", "r²SCAN single point, with a search for lower electronic states, in the DFT code, 69 runs (120 to 161 atoms): 21 to 42 s each on one H100.", "PBEsol single point, with a search for lower electronic states, in the DFT code, 69 runs (120 to 161 atoms): 14 to 51 s each on one H100.", "RPBE single point, with a search for lower electronic states, in the DFT code, 69 runs (120 to 161 atoms): 15 to 28 s each on one H100.", "r²SCAN vibrations in the DFT code, 2 runs (120 to 160 atoms): 204 to 255 s each on one H100.", "search for forms and paths on a learned potential, 2 runs (121 to 161 atoms): 9,903 to 15,953 s each on 16 vCPUs (AMD EPYC 9755, Intel Xeon).", "r²SCAN single points on proposed structures in the DFT code, 22 runs (121 to 161 atoms): 11 to 25 s each on one H100.", "r²SCAN climbing-image elastic band in the DFT code, 45 runs (121 to 161 atoms): 26 to 71 s each on one H100.", "r²SCAN vibrations, for some of the atoms, in the DFT code, 43 runs (121 to 161 atoms): 116 to 162 s each on one H100.", "search for forms and paths on a learned potential (161 atoms): 10,537 s on 32 vCPUs (AMD EPYC 9755)."]}